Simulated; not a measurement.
{"formula": "Ag2HfS3", "space_group": "Cmce", "property": "effective masses", "method": {"name": "r²SCAN without spin–orbit coupling or phonons, as the bare bands' conductivity masses, averaged over each edge's carriers at 300 K", "program": "The DFT code and BoltzTraP2 26.3.1", "known_error": "In our tests against HSE06 with spin–orbit coupling, r²SCAN's mean masses were 8% off for the electrons of 12 semiconductors and 13% off for the holes of nine, which were mostly too light."}, "notes": ["A carrier's mass is the harmonic mean over directions.", "The distance to the next band is the least at one k-point, among the states within 0.1 eV of the edge.", "Coordinates of k are in the reciprocal axes of the conventional cell.", "The remaining notes are on the crystal's structure and ground state.", "r²SCAN puts Cu's and Ag's filled d levels too high, so such a compound's gap is typically 0.6 to 1.1 eV too narrow, and can close."], "structure": {"cell": {"a": 11.469, "b": 6.66, "c": 12.773}, "sites": [["Ag", "8e", 0.25, 0.1003, 0.25], ["Ag", "8f", 0, 0.0245, 0.1842], ["Hf", "8d", 0.337, 0, 0], ["S", "8f", 0, 0.1137, 0.623], ["S", "16g", 0.174, 0.1727, 0.8962]], "relaxed_in": "r²SCAN", "starting_structure": "a measured one from the Crystallography Open Database"}, "values": {"electron_mass_mₑ": 0.9, "electron_masses_by_direction_mₑ": {"along a": 0.59, "along b": 0.86, "along c": 2.0}, "electron_density_of_states_mass_mₑ": 1.8, "effective_density_of_conduction_states_at_300_K_per_cm3": 6.2e+19, "conduction_bottom_at": "near k = (1, 0, 0.17)", "distance_to_the_next_conduction_band_eV": 0.0, "hole_mass_mₑ": 0.6, "hole_masses_by_direction_mₑ": {"along c": 0.4, "along b": 0.45, "along a": 3.3}, "hole_density_of_states_mass_mₑ": 0.86, "effective_density_of_valence_states_at_300_K_per_cm3": 2e+19, "valence_top_at": "Γ", "distance_to_the_next_valence_band_eV": 0.23}, "ground_state": {"method": "r²SCAN", "program": "dft", "energy_above_hull_meV_per_atom": 7, "magnetic_order": "none"}, "run_times": {"this_property": ["r²SCAN single point with band energies, 6 runs (24 atoms, 24 k-points): from 10 s (bands at 32 k-points) to 2.2 min (bands at 185 k-points) on 16 vCPUs, summing to 5.2 min.", "r²SCAN single point with band energies (24 atoms, 24 k-points, bands at 1 k-point): 31 s on 4 vCPUs (Intel Xeon).", "BoltzTraP2, band interpolation and Boltzmann transport (24 atoms, 8 bands, 617 irreducible k-points): 11 s on 4 vCPUs (Intel Xeon).", "Together these used 86 vCPU-minutes."]}}